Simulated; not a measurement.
{"formula": "IOCl", "space_group": "P2_1/c", "property": "Bader charges", "method": {"name": "r²SCAN+rVV10, with Bader's analysis of the density", "program": "our DFT code", "known_error": "In our tests on over 100 crystals, our DFT code's and VASP's mean charges of an element differed by 0.01 e in the median, and by about 0.3 e at most, in perchlorates, where our DFT code's match a calculation with all the electrons."}, "notes": ["A Bader charge is not an oxidation state: in a salt it's usually smaller, and in an alloy it also counts how the atoms share the space.", "Our own script averages the atoms' charges, and gives any maximum of the density on a bond between two like atoms of a non-metal or metalloid to those atoms.", "The values leave out spin–orbit coupling.", "The remaining notes are on the crystal's structure and ground state.", "The gap of a halide in r²SCAN+rVV10 is typically 25 to 35% too narrow, by our tests.", "With spin–orbit coupling a gap in r²SCAN+rVV10 is usually too narrow, so it needn't be nearer the real one than the gap without."], "values": {"mean_charges_e": {"I": 1.49, "Cl": -0.49, "O": -1.0}, "mean_basin_volumes_Å3": {"I": 26.9, "Cl": 29.7, "O": 15.4}}, "structure": {"cell": {"a": 7.796, "b": 4.781, "c": 8.702, "beta": 116.99}, "sites": [["I", "4e", 0.1899, 0.0976, 0.3644], ["Cl", "4e", 0.3904, 0.7414, 0.5838], ["O", "4e", 0.0361, 0.1042, 0.6682]], "relaxed_in": "r²SCAN+rVV10", "starting_structure": "a calculated one from the Alexandria database"}, "ground_state": {"method": "r²SCAN+rVV10", "program": "our DFT code", "energy_above_hull_meV_per_atom": 80, "magnetic_order": "none"}, "run_times": {"this_property": ["Our DFT code, r²SCAN+rVV10 single point with Bader charges (12 atoms, 150 k-points): 13 s on 16 vCPUs (Intel Xeon)."]}}